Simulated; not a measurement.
{"formula": "MgMn2I6", "space_group": "C2/m", "property": "one free layer's structure and bands, and the energy to peel it off the crystal", "method": {"name": "r²SCAN+U+rVV10 (U = 1.7 eV on Mn), with HSE06 for the gap that is marked so", "program": "dft", "known_error": "Layers with moments or a Hubbard U are all but untested against measurement, and in our tests of r²SCAN+rVV10 on others its exfoliation energies lay within the wide scatter of measurements for three crystals and 35% under the one measurement for a fourth, the gaps of 11 monolayers were on average a fifth narrower than tunnelling spectra give on a substrate (which itself narrows them), and the ionisation energies of three dichalcogenides were within 0.15 eV of the usual values on a substrate, so that with the narrow gaps their affinities came out 0.4 to 0.6 eV too large, while wide-gap BN's ionisation energy was 1.5 eV too small. Those tests were all without HSE06."}, "notes": ["The gap is called direct or indirect in the zone of the layer's magnetic cell.", "X lies along the layer's a, and Y along its b.", "The layer's gap and levels depend on the Hubbard U, and on the program: in our tests on three such layers, two programs' gaps differed by 0.03 to 0.5 eV.", "The layer's other figures leave out spin–orbit coupling.", "The free layer keeps the order of spins that it has within the crystal, and no other was tried.", "The shortest contact between the crystal's layers is I–I.", "The layer was relaxed with about 14 Å of vacuum between its images, keeping its symmetry, and wasn't tested for distortions or unstable vibrations. Its cell is converged to about 0.3% by its stress, with any steps made between relaxations in fixed cells.", "The space group and the ground state are the bulk crystal's, as are the sizes of the errors in the later notes, though their warnings about the method hold for the layer too.", "The remaining notes are on the crystal's structure and ground state.", "In our tests on five chlorides and bromides, the gap in r²SCAN with a U was up to 1.5 eV too narrow.", "With spin–orbit coupling a gap in r²SCAN+U+rVV10 is usually too narrow, so it needn't be nearer the real one than the gap without.", "r²SCAN+U+rVV10 can choose the wrong magnetic order, or give one to a crystal that really has none."], "caution": "Some of these results are doubtful; see the notes after them.", "values": {"exfoliation_energy_meV_per_Å2": 12.4, "exfoliation_energy_meV_per_atom": 62, "layer_band_gap_eV": 3.01, "layer_gap_is_direct": null, "layer_least_direct_gap_eV": 3.02, "layer_least_direct_gap_at": "Y", "layer_band_gap_hse06_eV": 3.49, "layer_band_gap_with_spin_orbit_eV": 2.89, "layer_ionisation_energy_eV": 6.23, "layer_electron_affinity_eV": 3.22, "layer_magnetic_order": "antiferromagnetic", "layer_thickness_between_outermost_nuclei_Å": 3.34, "layer_strain_when_freed_percent": 0.0, "layer_spacing_in_the_crystal_Å": 6.88, "shortest_contact_between_layers_Å": 4.27}, "structure": {"free_layer": {"layer_group_in_its_standard_setting": "c2/m11", "cell": {"a": 4.148, "b": 21.548, "gamma": 90.0}, "columns": ["element", "x", "y", "height_Å", "moment_within_its_sphere_μB"], "atoms": [["Mg", 0.0, 0.0, 0.0, 0.0], ["Mg", 0.5, 0.5, 0.0, 0.0], ["Mn", 0.0, 0.6667, -0.001, -4.63], ["Mn", 0.5, 0.1667, -0.001, 4.63], ["Mn", 0.0, 0.3333, 0.001, 4.63], ["Mn", 0.5, 0.8333, 0.001, -4.63], ["I", 0.0, 0.5556, -1.672, -0.02], ["I", 0.5, 0.0556, -1.672, 0.02], ["I", 0.0, 0.8888, -1.67, -0.04], ["I", 0.5, 0.3888, -1.67, 0.04], ["I", 0.0, 0.2222, -1.669, 0.06], ["I", 0.5, 0.7222, -1.669, -0.06], ["I", 0.0, 0.7778, 1.669, -0.06], ["I", 0.5, 0.2778, 1.669, 0.06], ["I", 0.0, 0.1112, 1.67, 0.04], ["I", 0.5, 0.6112, 1.67, -0.04], ["I", 0.0, 0.4444, 1.672, 0.02], ["I", 0.5, 0.9444, 1.672, -0.02]], "relaxed_in": "r²SCAN+U+rVV10 (U = 1.7 eV on Mn)"}, "bulk_crystal": {"cell": {"a": 18.236, "b": 4.148, "c": 8.384, "beta": 104.14}, "sites": [["Mg", "2a", 0, 0, 0], ["Mn", "4i", 0.3334, 0, 0.6667], ["I", "4i", 0.1652, 0, 0.0878], ["I", "4i", 0.1684, 0, 0.5789], ["I", "4i", 0.4984, 0, 0.7541]], "relaxed_in": "r²SCAN+U+rVV10 (U = 1.7 eV on Mn)", "starting_structure": "a calculated one from the Alexandria database"}}, "ground_state": {"method": "r²SCAN+U+rVV10", "program": "dft", "energy_above_hull_meV_per_atom": 0, "magnetic_order": "antiferromagnetic"}, "notes_on_the_results": {"notes": ["The layer's gap comes out indirect, with its valence top at Y and its conduction bottom at Γ, but by under 0.1 eV, too little for the method to settle.", "In HSE06, by the DFT code, at the same positions and without spin–orbit coupling, the layer's gap is 3.49 eV. The crystal's gap in HSE06 is 3.46 eV.", "In the DFT code's r²SCAN+U+rVV10, the layer's gap is 2.89 eV with spin–orbit coupling and 3.01 eV without. The edges weren't searched for, so the gap with it may be narrower. The run with the coupling was started with the spins along the layer's normal.", "The cell given is the layer's magnetic one, with 2 times the area of its chemical cell.", "The remaining notes are on the crystal's structure and ground state.", "The ground state's band edges weren't searched for again with spin–orbit coupling, so its gap with that may be too wide."]}, "run_times": {"this_property": ["r²SCAN+U+rVV10 single point, 9 runs (18 atoms, spin-polarised): from 19 s to 35 s (both of those: 48 k-points) on 16 vCPUs, summing to 4.3 min.", "r²SCAN+U+rVV10 relaxation in a fixed cell, 3 runs (18 atoms, 12 k-points, spin-polarised, cell with vacuum, 4 steps): 23 to 57 s each on 16 vCPUs, summing to 2.1 min.", "r²SCAN+U+rVV10 single point with band energies, 5 runs (18 atoms, spin-polarised): from 28 s (6 k-points, bands at 11 k-points) to 2.0 min (12 k-points, bands at 30 k-points, cell with vacuum) on 16 vCPUs, summing to 5.5 min.", "HSE06 single point with band energies, 2 runs (18 atoms, spin-polarised): 71 s (15 k-points, bands at 6 k-points) and 2.8 min (4 k-points, bands at 4 k-points, cell with vacuum) on 32 vCPUs (Intel Xeon).", "PBEsol+U single point, 2 runs (18 atoms, spin-polarised): 27 s (12 k-points) and 33 s (4 k-points, cell with vacuum) on 4 vCPUs (Intel Xeon).", "HSE06 single point (18 atoms, 4 k-points, spin-polarised, cell with vacuum): 58 s on 32 vCPUs (Intel Xeon).", "HSE06 single point (18 atoms, 15 k-points, spin-polarised): 86 s on 16 vCPUs (Intel Xeon).", "r²SCAN+U+rVV10+SOC single point with band energies (18 atoms, 6 k-points, bands at 11 k-points): 63 s on 16 vCPUs (AMD EPYC).", "Together these used 6.5 vCPU-hours."]}}